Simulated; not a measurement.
{"material": "amorphous In₁₅Sb₅Se₈₀", "family": "infrared chalcogenide glasses", "design": {"base": "Se", "second": "Sb", "second_percent": 5, "third": "In", "third_percent": 15, "fourth": null, "fourth_percent": 0}, "nominal_atomic_percent": {"In": 15.0, "Sb": 5.0, "Se": 80.0}, "method": "One cell of this glass, which learned potentials quenched from the melt and DFT then relaxed. One cell's values scatter about the glass's. The melts were cooled under a load, which was chosen to bring six trial glasses near their measured densities. So fast a quench leaves more disorder than a real glass has, and the composition may really crystallise or unmix. VASP then calculated the cells in r²SCAN+rVV10 at one k-point, without spin. A learned potential proposes how the ions follow a strain or a field, and directions in which it slides are pinned. That can leave one cell's modulus a fifth too high. The moduli are Voigt's averages, an upper bound. Neighbours are counted within 0.4 Å of the sum of their covalent radii but not across four-membered rings, and their means are over the atoms. The mean bond length averages each kind of bond's median. The formation energy is from the elements' crystals and molecules, with no correction. The electrons' responses are plain r²SCAN's. The spectrum is of independent electrons on a finer mesh, with the empty bands raised by HSE06's shift. Tauc's line is fitted where α is 100,000 to 400,000 per cm. The index is at 1550 nm, from that spectrum alone. The index leaves out the defects' absorption, below the Tauc gap or under 0.25 eV in r²SCAN. A nearly gapless cell's index can be a fifth from the others'.", "check_against_measurements": {"summary": "Against measurements on chalcogenide films and glasses, this method's mean error, and its root-mean-square error in a change, were: density 3% low and 4% (32 cases, and 1 with no value); Young's modulus 14% low and 20% (32 cases); index 7% high and 11% (18 cases); dielectric constant κ 4% high and 24% (8 cases, and 2 with no value); Tauc gap 22% low and 29% (27 cases). Over amorphous materials of all sorts, they were 1% high and 2% for 50 bond lengths, and 1% high and 13% for 53 coordination numbers. Between like materials the Tauc gap did no better than predicting no change. There were too few cases to judge dielectric constant κ. No formation energy or thermal conductivity was compared.", "properties": {"density": {"bar": "met", "least_change_taken_as_resolved": "10%"}, "Young's modulus": {"bar": "missed, with an error in a change of 20%, against a bar of 13% and 44% for predicting no change", "least_change_taken_as_resolved": "22%"}, "refractive index": {"bar": "missed, with an error in a change of 11%, against a bar of 3.5% and 22% for predicting no change", "least_change_taken_as_resolved": "13%"}, "mean bond length": {"bar": "missed, with an error in a change of 2.7% among films, against a bar of 2% and 22% for predicting no change", "least_change_taken_as_resolved": "4%"}, "mean coordination number": {"bar": "missed, with an error in a change of 13% (15% among films), against a bar of 10% and 69% for predicting no change", "least_change_taken_as_resolved": "17%"}}, "failed": {"Tauc gap, between like materials": "an error in a change of 29%, against a bar of 9% and 24% for predicting no change"}}, "atoms_in_the_cell": {"In": 15, "Sb": 5, "Se": 80}, "density_g_per_cm3": 4.864, "youngs_modulus_gpa": 18.853, "mean_coordination": 2.84, "mean_bond_length_angstrom": 2.599, "formation_energy_ev_per_atom": -0.165, "bulk_modulus_gpa": 16.267, "shear_modulus_gpa": 7.213, "failures": [], "structure_from_the_learned_potential": {"cubic_cell_side_angstrom": 14.254, "positions_angstrom": {"In": [[3.511, 8.027, 10.585], [9.003, 0.271, 6.516], [9.924, 5.22, 12.709], [5.841, 2.101, 5.901], [5.559, 3.792, 2.307], [8.598, 1.806, 3.391], [12.545, 13.466, 11.665], [2.428, 8.994, 6.915], [11.967, 0.028, 4.404], [0.575, 6.779, 4.874], [1.649, 11.156, 10.267], [5.389, 10.615, 9.05], [13.993, 10.154, 3.886], [3.462, 7.389, 2.903], [11.488, 0.792, 0.676]], "Sb": [[13.921, 12.707, 7.831], [6.962, 8.0, 1.135], [4.287, 5.675, 13.676], [12.089, 3.848, 2.726], [9.468, 11.334, 4.047]], "Se": [[0.437, 2.878, 14.061], [2.577, 0.201, 13.12], [11.697, 7.079, 4.844], [8.509, 3.841, 8.252], [12.976, 5.185, 5.669], [5.079, 14.178, 1.728], [8.501, 9.372, 6.246], [8.361, 7.047, 6.171], [10.549, 12.456, 6.192], [6.586, 1.619, 1.094], [1.382, 4.837, 9.951], [2.306, 1.109, 4.429], [14.132, 0.957, 6.98], [10.678, 6.882, 8.374], [2.234, 11.62, 7.761], [6.218, 9.872, 5.419], [1.305, 7.872, 9.152], [1.641, 10.583, 0.206], [13.34, 1.56, 2.659], [9.456, 7.621, 11.734], [7.201, 3.91, 4.432], [10.791, 11.605, 9.371], [12.848, 1.974, 12.927], [3.179, 4.955, 1.756], [0.713, 7.899, 2.522], [8.584, 7.091, 9.685], [12.181, 6.648, 10.076], [3.495, 13.936, 5.839], [1.046, 2.539, 10.179], [13.511, 13.227, 14.11], [7.58, 1.644, 8.243], [3.008, 0.807, 1.109], [10.129, 13.584, 2.556], [4.708, 8.278, 8.134], [6.493, 5.042, 8.037], [11.833, 10.904, 11.368], [6.126, 7.323, 3.451], [14.09, 12.775, 4.847], [3.538, 9.764, 4.411], [3.425, 11.834, 3.304], [10.561, 2.056, 5.383], [11.408, 9.784, 3.386], [8.173, 12.656, 9.771], [11.421, 8.227, 0.021], [3.032, 6.569, 5.518], [2.008, 7.233, 12.791], [13.575, 10.856, 0.097], [10.378, 6.276, 0.861], [9.584, 6.388, 4.241], [4.111, 2.674, 7.88], [10.225, 10.119, 0.634], [13.382, 2.242, 8.782], [5.902, 11.799, 6.74], [11.805, 4.494, 10.976], [6.004, 0.302, 11.759], [9.938, 2.936, 1.378], [14.09, 8.996, 6.205], [0.384, 5.8, 11.886], [7.784, 10.341, 10.05], [3.824, 2.904, 4.323], [6.683, 10.573, 2.087], [5.262, 4.775, 9.997], [4.059, 1.548, 11.875], [9.673, 1.782, 11.344], [7.092, 0.031, 4.703], [13.573, 4.724, 0.72], [0.646, 13.545, 10.359], [7.231, 11.834, 0.164], [6.794, 5.168, 0.379], [14.004, 9.41, 10.237], [4.486, 8.207, 0.211], [1.342, 11.822, 2.285], [3.208, 0.533, 8.034], [5.74, 6.739, 11.275], [8.557, 10.429, 13.113], [11.484, 13.895, 9.184], [10.004, 14.168, 12.77], [8.229, 3.259, 12.451], [3.913, 10.557, 11.332], [5.903, 13.528, 9.592]]}}, "structure_relaxed_by_dft": {"cubic_cell_side_angstrom": 14.346, "positions_angstrom": {"In": [[3.5, 8.08, 10.531], [9.005, 0.274, 6.547], [9.925, 5.099, 12.864], [5.926, 2.125, 5.939], [5.596, 3.78, 2.335], [8.59, 1.755, 3.345], [12.712, 13.578, 11.795], [2.442, 9.025, 6.951], [11.993, 0.052, 4.423], [0.525, 6.897, 4.841], [1.606, 11.209, 10.283], [5.317, 10.744, 9.024], [14.235, 10.293, 3.826], [3.468, 7.437, 2.896], [11.571, 0.788, 0.672]], "Sb": [[14.007, 12.86, 7.869], [7.01, 7.757, 1.141], [4.181, 5.728, 13.754], [12.124, 3.872, 2.716], [9.571, 11.435, 4.092]], "Se": [[0.418, 2.907, 14.15], [2.574, 0.297, 13.201], [11.743, 7.166, 4.863], [8.641, 3.885, 8.266], [13.038, 5.216, 5.591], [5.069, 14.231, 1.647], [8.585, 9.463, 6.387], [8.419, 7.143, 6.25], [10.559, 12.527, 6.282], [6.674, 1.558, 1.121], [1.682, 4.766, 10.203], [2.234, 1.252, 4.472], [14.222, 1.061, 7.149], [10.641, 7.074, 8.718], [2.244, 11.683, 7.758], [6.368, 10.005, 5.445], [1.254, 7.821, 9.11], [1.838, 10.843, 0.28], [13.38, 1.578, 2.657], [9.093, 7.638, 12.085], [7.285, 3.914, 4.45], [10.741, 11.741, 9.57], [12.941, 1.949, 12.987], [3.18, 4.984, 1.772], [0.729, 8.004, 2.455], [8.502, 7.332, 9.921], [12.133, 6.827, 10.452], [3.333, 14.054, 5.807], [1.105, 2.541, 10.388], [13.612, 13.253, 14.275], [7.649, 1.698, 8.335], [3.034, 0.886, 1.086], [10.139, 13.666, 2.573], [4.789, 8.342, 8.143], [6.614, 5.075, 8.096], [12.004, 10.966, 11.396], [6.132, 7.304, 3.465], [14.116, 12.93, 4.965], [3.557, 9.781, 4.441], [3.639, 11.886, 3.425], [10.567, 2.056, 5.39], [11.56, 9.96, 3.431], [8.106, 12.806, 9.859], [11.683, 8.085, 0.216], [2.994, 6.645, 5.521], [1.986, 7.356, 12.854], [13.846, 10.881, 0.143], [10.383, 6.25, 0.898], [9.598, 6.556, 4.257], [4.129, 2.637, 7.907], [10.493, 10.036, 0.76], [13.499, 2.281, 9.007], [5.933, 11.917, 6.721], [11.867, 4.59, 11.183], [5.95, 0.353, 11.725], [9.991, 2.907, 1.315], [14.175, 9.136, 6.16], [0.457, 5.821, 11.992], [7.63, 10.517, 10.266], [3.919, 2.93, 4.348], [6.987, 10.632, 1.768], [5.251, 4.803, 9.997], [4.079, 1.675, 11.984], [9.758, 1.702, 11.392], [7.072, 0.012, 4.757], [13.618, 4.738, 0.699], [0.68, 13.622, 10.452], [7.243, 11.294, 13.939], [6.756, 5.12, 0.313], [14.087, 9.422, 10.147], [4.56, 8.218, 0.209], [1.554, 12.048, 2.361], [3.156, 0.554, 8.057], [5.646, 6.714, 11.355], [9.258, 10.459, 13.025], [11.562, 13.947, 9.284], [10.102, 14.198, 12.862], [8.224, 3.149, 12.405], [3.875, 10.598, 11.356], [5.873, 13.691, 9.513]]}}, "run_times": ["melt and quench on a learned NEP in LAMMPS, and an anneal on PET-MAD-S 1.6, 6 runs (100 atoms): 869 to 1,574 s each on 4 vCPUs (AMD EPYC).", "r²SCAN+rVV10 relaxation in VASP, 6 runs (100 atoms): 414 to 1,755 s each on 16 vCPUs (AMD EPYC, Intel Xeon).", "r²SCAN response to a field in VASP, 4 runs (100 atoms): 1,682 to 6,172 s each on 16 vCPUs (AMD EPYC, Intel Xeon).", "r²SCAN+rVV10 force constants in VASP, 4 runs (100 atoms): 431 to 690 s each on 16 vCPUs (AMD EPYC, Intel Xeon).", "r²SCAN+rVV10 elastic constants in VASP, 5 runs (100 atoms): 680 to 1,177 s each on 16 vCPUs (AMD EPYC, Intel Xeon).", "HSE06 levels in VASP, 4 runs (100 atoms): 168 to 275 s each on 16 vCPUs (AMD EPYC).", "r²SCAN optical spectrum in VASP, 4 runs (100 atoms): 365 to 653 s each on 16 vCPUs (AMD EPYC, Intel Xeon).", "r²SCAN+rVV10 elastic constants in VASP, with no result: 262 s on 16 vCPUs (AMD EPYC)."]}